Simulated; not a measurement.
{"formula": "La3CoCu2", "space_group": "Pnma", "property": "Bader charges", "method": {"name": "r²SCAN, with Bader's analysis of the density", "program": "our DFT code", "known_error": "In our tests on over 100 crystals, our DFT code's and VASP's mean charges of an element differed by 0.01 e in the median, and by about 0.3 e at most, in perchlorates, where our DFT code's match a calculation with all the electrons."}, "notes": ["Sites are numbered by element in the order of the structure's list, and are given only where an element's atoms differ by 0.05 e or more.", "A Bader charge is not an oxidation state: in a salt it's usually smaller, and in an alloy it also counts how the atoms share the space.", "Our own script averages the atoms' charges, and gives any maximum of the density on a bond between two like atoms of a non-metal or metalloid to those atoms.", "The remaining notes are on the crystal's structure and ground state.", "r²SCAN puts the magnetic metals Cr, Fe and Co too low in energy beside many of their compounds, so one that has been made can seem unstable, most of all where that element is among its competing phases.", "r²SCAN can give a metal moments that are too large, or that the real one lacks, and can choose the wrong order."], "caution": "Some of these results are doubtful; see the notes after them.", "structure": {"cell": {"a": 11.449, "b": 4.377, "c": 11.676}, "sites": [["La", "4c", 0.0361, 0.25, 0.1219], ["La", "4c", 0.2339, 0.25, 0.7833], ["La", "4c", 0.3791, 0.25, 0.05], ["Co", "4c", 0.1159, 0.25, 0.3543], ["Cu", "4c", 0.2908, 0.25, 0.4836], ["Cu", "4c", 0.4842, 0.25, 0.8102]], "relaxed_in": "r²SCAN", "starting_structure": "a calculated one from the Alexandria database"}, "values": {"mean_charges_e": null}, "ground_state": {"method": "r²SCAN", "program": "our DFT code", "energy_above_hull_meV_per_atom": 84, "magnetic_order": "antiferromagnetic", "kind_of_order_is_decided_in_this_method": false}, "notes_on_the_results": {"notes": ["A run for this analysis departs from the ground state's: a moment differs by 2.01 μB. So one of the two isn't converged, or they are in different states. For that reason its figures, which follow, don't count as the crystal's values.", "Bader charges, in e, as each element's mean: La +1.07, Co −0.96 and Cu −1.13.", "Where an element's atoms differ, their charges by site are: La1 +1.07, La2 +1.03, La3 +1.12, Cu1 −1.26 and Cu2 −1.00.", "The atoms' regions have mean volumes, in Å³, of: La 26.2, Co 19.6 and Cu 24.1.", "The remaining notes are on the crystal's structure and ground state.", "The magnetic order is undecided, since the lowest states are too close to rank with confidence."]}, "run_times": {"this_property": ["Our DFT code, r²SCAN single point with Bader charges (24 atoms, 198 k-points, spin-polarised): 27 min on 32 vCPUs (Intel Xeon)."]}}